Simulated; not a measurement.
{"formula": "Y6RuSe5", "space_group": "C2/m", "property": "magnetic ground state among collinear orders", "method": {"name": "r²SCAN", "program": "dft", "known_error": "On metals with no moment on V to Ni or in an f shell in our tests, it told rightly whether a magnet has a net moment or is an antiferromagnet in 4 of 7, gave moments to 7 of 18 that have no magnetic order, and made weak magnets' moments several times too large. Its competing phases and elements may have used any of our builds. Put on one zero, their energies agreed within 0.13 meV per atom in nine of ten, but about one magnetic run in fifty ended in another state."}, "notes": ["The moments are spins alone, and a site's is that within a sphere whose radius is about 0.4 of its atom's shortest bond.", "A label such as Y1 counts that element's sites, in the structure's order."], "caution": "Some of these results are doubtful; see the notes after them.", "values": {"magnetic_order": "antiferromagnetic", "kind_of_order_is_decided_in_this_method": false, "net_moment_μB_per_formula_unit": 0.0, "site_moments_μB": {"Y1": [0.09, -0.09], "Y2": [0.08, -0.08], "Ru": [0.15, -0.15]}, "list_of_orders": [{"order": "the ground state's order (spins opposed in 1/3 of the Ru–Ru pairs at 7.14 Å and all at 7.16 Å)", "energy_meV_per_magnetic_atom": -1.5}, {"order": "spins opposed in 1/3 of the Ru–Ru pairs at 7.14 Å and none at 7.16 Å", "energy_meV_per_magnetic_atom": -1.4}, {"order": "spins opposed in all of the Ru–Ru pairs at 7.14 Å and none at 7.16 Å", "energy_meV_per_magnetic_atom": -1.0}, {"order": "parallel spins on Ru with Y1 and Y2 opposed", "energy_meV_per_magnetic_atom": 0}]}, "structure": {"cell": {"a": 7.153, "b": 12.382, "c": 7.125, "beta": 109.56}, "sites": [["Y", "4i", 0.2281, 0, 0.766], ["Y", "8j", 0.2303, 0.1543, 0.2316], ["Ru", "2a", 0, 0, 0], ["Se", "2d", 0, 0.5, 0.5], ["Se", "4g", 0, 0.3348, 0], ["Se", "4h", 0, 0.1754, 0.5]], "relaxed_in": "r²SCAN", "starting_structure": "a calculated one from the Alexandria database"}, "ground_state": {"method": "r²SCAN", "program": "dft", "energy_above_hull_meV_per_atom": 0}, "notes_on_the_results": {"notes": ["By their coarse meshes of k-points, the list's energies can be several meV off.", "The magnetic order is undecided, since the lowest states are too close to rank with confidence. One of them has a net moment of 2.0 μB per formula unit, and the values are for another. Spins are opposed in all of the Ru–Y2 pairs at 2.70 Å and in all of the Ru–Y1 pairs at 2.70 Å. The pairs that Se bridges at over 140° are Y–Se–Y at 5.82 to 6.27 Å (170 to 180°), 3/5 opposed. DFT often gives a metal weak moments that the real one lacks, so this one's may not be real.", "This is the lowest state found from seven collinear starts. The list's distances and energies, per Y or Ru atom, are from rougher runs with fewer k-points, on the structure relaxed from parallel spins. With the two compared states relaxed and with the full k-points, this state lies 2.3 meV per Y or Ru atom below the state whose large Ru spins are parallel. The list leaves out further states, from +1.5 up.", "In its magnetic order, a distortion strains the crystal by up to 0.2%, which is averaged out in the structure that is given."]}}